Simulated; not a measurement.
{"material": "amorphous Hf₀.₈Al₀.₂O₁.₉ on GaN", "family": "amorphous insulators on GaN and silicon carbide", "design": {"channel": "GaN", "host": "Hf", "guest": "Al", "share": 0.2, "nitrogen": 0}, "what": "one periodic stack of amorphous Hf₀.₈Al₀.₂O₁.₉ and GaN(0001), with two interfaces", "formula": "Al8Ga120Hf32H18N120O85", "method": "Quenched from the melt with the learned potential PET-MAD, and partly relaxed in r²SCAN with the channel's inner planes held. The barriers use this stack's line-up, HSE06 edges for the channel, and dielectric-dependent PBE0 edges for the vibrating glass. The channel is two mirrored halves, whose backs are capped with hydrogen and face each other across a gap.", "check_against_measurements": {"summary": "Barriers for holes were compared with 18 photoemission values from three groups, mostly of simple oxides on GaN. A change of insulator within one group's values was 0.63 eV off, against 1.03 eV for predicting no change, but among the metal oxides alone it was hardly better than predicting no change. Barriers for electrons failed the same check (1.6 eV off, no better than no change), and oxynitrides, the interface's own dipole and the other properties are unchecked.", "properties": {"barrier for holes": {"bar": "missed, with an error in a change of 0.63 eV, where 0.5 was allowed and predicting no change gives 1.03", "least_change_taken_as_resolved": "0.65 eV"}}, "failed": {"barrier for electrons": "an error in a change of 1.63 eV, against a bar of 0.50 and 1.60 for predicting no change"}}, "known_limit": "Against 12 measured cases on GaN and SiC, ten of this method's conduction edges were within about 0.8 eV, as often high as low. MgO's was about 3 eV too low, and that of an oxide of Al and Ti 1.5 eV too high. So a change in the barrier for electrons between insulators was no better than predicting none.", "caveats": ["By our own rule, a cell is partly crystallised if its cations' strongest Bragg peak is over half a perfect crystal's. Glassy ones have 0.15 to 0.4 of it, and some lie between.", "The hybrid's gaps of these glasses can miss those of real films by about 2 eV either way. Silica's is 9.9 eV against a measured 8.9 (Afanas'ev and Stesmans, 2000), and MgO's barriers on GaN are 2.3 eV for holes and 0.1 for electrons, against a measured 1.2 and 2.8 (Supardan and colleagues, 2019)."], "against_photoemission": "This very pair wasn't compared. In the check's HfO₂ on GaN, the barrier for holes is 0.31 eV above the median of 2 series of measurements (whose values span 1.3 eV). This design may miss by another amount.", "quench_ps": 13.8, "partly_crystallised": false, "strongest_bragg_peak_of_the_cations": 0.262, "barriers_ev": {"electrons": 2.457, "holes": 0.779}, "r2scan_gap_at_one_k_point_ev": 2.378, "largest_force_left_ev_angstrom": 0.086, "structure_from_learned_potential": {"lattice_angstrom": [[9.567, 5.524, 0.0], [-9.567, 5.524, 0.0], [0.0, 0.0, 46.381]], "sites_fractional": [["Ga", 0.0017, 0.5033, 0.6034], ["Ga", 0.1681, 0.8354, 0.6029], ["Ga", 0.9973, 0.9989, 0.606], ["Ga", 0.1663, 0.3352, 0.6043], ["Ga", 0.3338, 0.6708, 0.6024], ["Ga", 0.3359, 0.167, 0.6055], ["Ga", 0.502, 0.5059, 0.6056], ["Ga", 0.6698, 0.8351, 0.6064], ["Ga", 0.5015, 0.0033, 0.6036], ["Ga", 0.664, 0.336, 0.6069], ["Ga", 0.8336, 0.6703, 0.6041], ["Ga", 0.8347, 0.1693, 0.6056], ["N", 0.1672, 0.6693, 0.5893], ["N", 0.3354, 0.0019, 0.5901], ["N", 0.1669, 0.1666, 0.5925], ["N", 0.3341, 0.502, 0.5912], ["N", 0.5047, 0.8369, 0.591], ["N", 0.4981, 0.3365, 0.5917], ["N", 0.6683, 0.6708, 0.5908], ["N", 0.8338, 0.0015, 0.5916], ["N", 0.6685, 0.172, 0.592], ["N", 0.8315, 0.5004, 0.5917], ["N", 0.0004, 0.8355, 0.5908], ["N", 0.9989, 0.3347, 0.5908], ["Ga", 0.1666, 0.667, 0.548], ["Ga", 0.3338, 0.0005, 0.5484], ["Ga", 0.1667, 0.1662, 0.5496], ["Ga", 0.3338, 0.4999, 0.5489], ["Ga", 0.5015, 0.8341, 0.5489], ["Ga", 0.4998, 0.3337, 0.5495], ["Ga", 0.6668, 0.6675, 0.549], ["Ga", 0.8333, 0.9998, 0.5494], ["Ga", 0.6674, 0.1681, 0.5494], ["Ga", 0.8325, 0.4996, 0.5493], ["Ga", 0.9998, 0.8338, 0.5488], ["Ga", 0.9995, 0.3331, 0.5488], ["N", 0.0, 0.5, 0.5351], ["N", 0.1667, 0.8333, 0.5351], ["N", 0.0, 0.0, 0.5351], ["N", 0.1667, 0.3333, 0.5351], ["N", 0.3333, 0.6667, 0.5351], ["N", 0.3333, 0.1667, 0.5351], ["N", 0.5, 0.5, 0.5351], ["N", 0.6667, 0.8333, 0.5351], ["N", 0.5, 0.0, 0.5351], ["N", 0.6667, 0.3333, 0.5351], ["N", 0.8333, 0.6667, 0.5351], ["N", 0.8333, 0.1667, 0.5351], ["Ga", 0.0, 0.5, 0.4929], ["Ga", 0.1667, 0.8333, 0.4929], ["Ga", 0.0, 0.0, 0.4929], ["Ga", 0.1667, 0.3333, 0.4929], ["Ga", 0.3333, 0.6667, 0.4929], ["Ga", 0.3333, 0.1667, 0.4929], ["Ga", 0.5, 0.5, 0.4929], ["Ga", 0.6667, 0.8333, 0.4929], ["Ga", 0.5, 0.0, 0.4929], ["Ga", 0.6667, 0.3333, 0.4929], ["Ga", 0.8333, 0.6667, 0.4929], ["Ga", 0.8333, 0.1667, 0.4929], ["N", 0.1667, 0.6667, 0.4791], ["N", 0.3333, 1.0, 0.4791], ["N", 0.1667, 0.1667, 0.4791], ["N", 0.3333, 0.5, 0.4791], ["N", 0.5, 0.8333, 0.4791], ["N", 0.5, 0.3333, 0.4791], ["N", 0.6667, 0.6667, 0.4791], ["N", 0.8333, 1.0, 0.4791], ["N", 0.6667, 0.1667, 0.4791], ["N", 0.8333, 0.5, 0.4791], ["N", 0.0, 0.8333, 0.4791], ["N", 1.0, 0.3333, 0.4791], ["Ga", 0.1667, 0.6667, 0.4369], ["Ga", 0.3333, 1.0, 0.4369], ["Ga", 0.1667, 0.1667, 0.4369], ["Ga", 0.3333, 0.5, 0.4369], ["Ga", 0.5, 0.8333, 0.4369], ["Ga", 0.5, 0.3333, 0.4369], ["Ga", 0.6667, 0.6667, 0.4369], ["Ga", 0.8333, 1.0, 0.4369], ["Ga", 0.6667, 0.1667, 0.4369], ["Ga", 0.8333, 0.5, 0.4369], ["Ga", 0.0, 0.8333, 0.4369], ["Ga", 1.0, 0.3333, 0.4369], ["N", 0.0, 0.5, 0.4231], ["N", 0.1667, 0.8333, 0.4231], ["N", 0.0, 0.0, 0.4231], ["N", 0.1667, 0.3333, 0.4231], ["N", 0.3333, 0.6667, 0.4231], ["N", 0.3333, 0.1667, 0.4231], ["N", 0.5, 0.5, 0.4231], ["N", 0.6667, 0.8333, 0.4231], ["N", 0.5, 0.0, 0.4231], ["N", 0.6667, 0.3333, 0.4231], ["N", 0.8333, 0.6667, 0.4231], ["N", 0.8333, 0.1667, 0.4231], ["Ga", 0.0, 0.5, 0.381], ["Ga", 0.1667, 0.8333, 0.381], ["Ga", 0.0, 0.0, 0.381], ["Ga", 0.1667, 0.3333, 0.381], ["Ga", 0.3333, 0.6667, 0.381], ["Ga", 0.3333, 0.1667, 0.381], ["Ga", 0.5, 0.5, 0.381], ["Ga", 0.6667, 0.8333, 0.381], ["Ga", 0.5, 0.0, 0.381], ["Ga", 0.6667, 0.3333, 0.381], ["Ga", 0.8333, 0.6667, 0.381], ["Ga", 0.8333, 0.1667, 0.381], ["N", 0.1667, 0.6667, 0.3672], ["N", 0.3333, 1.0, 0.3672], ["N", 0.1667, 0.1667, 0.3672], ["N", 0.3333, 0.5, 0.3672], ["N", 0.5, 0.8333, 0.3672], ["N", 0.5, 0.3333, 0.3672], ["N", 0.6667, 0.6667, 0.3672], ["N", 0.8333, 1.0, 0.3672], ["N", 0.6667, 0.1667, 0.3672], ["N", 0.8333, 0.5, 0.3672], ["N", 0.0, 0.8333, 0.3672], ["N", 1.0, 0.3333, 0.3672], ["H", 0.3333, 1.0, 0.3452], ["H", 0.1667, 0.1667, 0.3452], ["H", 0.3333, 0.5, 0.3452], ["H", 0.5, 0.8333, 0.3452], ["H", 0.6667, 0.6667, 0.3452], ["H", 0.6667, 0.1667, 0.3452], ["H", 0.8333, 0.5, 0.3452], ["H", 0.0, 0.8333, 0.3452], ["H", 1.0, 0.3333, 0.3452], ["Ga", 0.0064, 0.504, 0.0008], ["Ga", 0.1652, 0.8327, 0.0011], ["Ga", 0.9988, 0.9987, 0.0001], ["Ga", 0.1612, 0.3324, 0.0007], ["Ga", 0.3385, 0.6661, 0.001], ["Ga", 0.3317, 0.1681, 1.0], ["Ga", 0.4996, 0.4972, 0.0039], ["Ga", 0.6668, 0.8323, 0.9994], ["Ga", 0.4966, 0.0021, 0.9985], ["Ga", 0.6652, 0.3317, 0.0027], ["Ga", 0.834, 0.6624, 0.9968], ["Ga", 0.8327, 0.1681, 0.0012], ["N", 0.1724, 0.6696, 0.0144], ["N", 0.3299, 0.001, 0.0137], ["N", 0.1636, 0.1656, 0.0138], ["N", 0.3306, 0.498, 0.0151], ["N", 0.5025, 0.837, 0.013], ["N", 0.4971, 0.3299, 0.0157], ["N", 0.6704, 0.6667, 0.013], ["N", 0.8319, 0.9991, 0.0134], ["N", 0.6646, 0.1637, 0.0141], ["N", 0.8372, 0.5014, 0.0134], ["N", 0.9961, 0.8298, 0.0132], ["N", 0.9981, 0.3345, 0.0147], ["Ga", 0.1677, 0.6672, 0.0563], ["Ga", 0.3332, 0.0004, 0.0558], ["Ga", 0.1665, 0.1664, 0.0559], ["Ga", 0.3323, 0.4997, 0.0567], ["Ga", 0.5007, 0.8344, 0.0556], ["Ga", 0.499, 0.3321, 0.057], ["Ga", 0.6686, 0.6676, 0.0557], ["Ga", 0.8332, 0.9997, 0.0558], ["Ga", 0.6661, 0.1655, 0.0561], ["Ga", 0.8345, 0.5013, 0.0558], ["Ga", 0.9991, 0.8324, 0.0556], ["Ga", 1.0, 0.3336, 0.0564], ["N", 0.0, 0.5, 0.0698], ["N", 0.1667, 0.8333, 0.0698], ["N", 0.0, 0.0, 0.0698], ["N", 0.1667, 0.3333, 0.0698], ["N", 0.3333, 0.6667, 0.0698], ["N", 0.3333, 0.1667, 0.0698], ["N", 0.5, 0.5, 0.0698], ["N", 0.6667, 0.8333, 0.0698], ["N", 0.5, 0.0, 0.0698], ["N", 0.6667, 0.3333, 0.0698], ["N", 0.8333, 0.6667, 0.0698], ["N", 0.8333, 0.1667, 0.0698], ["Ga", 0.0, 0.5, 0.112], ["Ga", 0.1667, 0.8333, 0.112], ["Ga", 0.0, 0.0, 0.112], ["Ga", 0.1667, 0.3333, 0.112], ["Ga", 0.3333, 0.6667, 0.112], ["Ga", 0.3333, 0.1667, 0.112], ["Ga", 0.5, 0.5, 0.112], ["Ga", 0.6667, 0.8333, 0.112], ["Ga", 0.5, 0.0, 0.112], ["Ga", 0.6667, 0.3333, 0.112], ["Ga", 0.8333, 0.6667, 0.112], ["Ga", 0.8333, 0.1667, 0.112], ["N", 0.1667, 0.6667, 0.1258], ["N", 0.3333, 1.0, 0.1258], ["N", 0.1667, 0.1667, 0.1258], ["N", 0.3333, 0.5, 0.1258], ["N", 0.5, 0.8333, 0.1258], ["N", 0.5, 0.3333, 0.1258], ["N", 0.6667, 0.6667, 0.1258], ["N", 0.8333, 1.0, 0.1258], ["N", 0.6667, 0.1667, 0.1258], ["N", 0.8333, 0.5, 0.1258], ["N", 0.0, 0.8333, 0.1258], ["N", 1.0, 0.3333, 0.1258], ["Ga", 0.1667, 0.6667, 0.168], ["Ga", 0.3333, 1.0, 0.168], ["Ga", 0.1667, 0.1667, 0.168], ["Ga", 0.3333, 0.5, 0.168], ["Ga", 0.5, 0.8333, 0.168], ["Ga", 0.5, 0.3333, 0.168], ["Ga", 0.6667, 0.6667, 0.168], ["Ga", 0.8333, 1.0, 0.168], ["Ga", 0.6667, 0.1667, 0.168], ["Ga", 0.8333, 0.5, 0.168], ["Ga", 0.0, 0.8333, 0.168], ["Ga", 1.0, 0.3333, 0.168], ["N", 0.0, 0.5, 0.1818], ["N", 0.1667, 0.8333, 0.1818], ["N", 0.0, 0.0, 0.1818], ["N", 0.1667, 0.3333, 0.1818], ["N", 0.3333, 0.6667, 0.1818], ["N", 0.3333, 0.1667, 0.1818], ["N", 0.5, 0.5, 0.1818], ["N", 0.6667, 0.8333, 0.1818], ["N", 0.5, 0.0, 0.1818], ["N", 0.6667, 0.3333, 0.1818], ["N", 0.8333, 0.6667, 0.1818], ["N", 0.8333, 0.1667, 0.1818], ["Ga", 0.0, 0.5, 0.224], ["Ga", 0.1667, 0.8333, 0.224], ["Ga", 0.0, 0.0, 0.224], ["Ga", 0.1667, 0.3333, 0.224], ["Ga", 0.3333, 0.6667, 0.224], ["Ga", 0.3333, 0.1667, 0.224], ["Ga", 0.5, 0.5, 0.224], ["Ga", 0.6667, 0.8333, 0.224], ["Ga", 0.5, 0.0, 0.224], ["Ga", 0.6667, 0.3333, 0.224], ["Ga", 0.8333, 0.6667, 0.224], ["Ga", 0.8333, 0.1667, 0.224], ["N", 0.1667, 0.6667, 0.2378], ["N", 0.3333, 1.0, 0.2378], ["N", 0.1667, 0.1667, 0.2378], ["N", 0.3333, 0.5, 0.2378], ["N", 0.5, 0.8333, 0.2378], ["N", 0.5, 0.3333, 0.2378], ["N", 0.6667, 0.6667, 0.2378], ["N", 0.8333, 1.0, 0.2378], ["N", 0.6667, 0.1667, 0.2378], ["N", 0.8333, 0.5, 0.2378], ["N", 0.0, 0.8333, 0.2378], ["N", 1.0, 0.3333, 0.2378], ["H", 0.3333, 1.0, 0.2598], ["H", 0.1667, 0.1667, 0.2598], ["H", 0.3333, 0.5, 0.2598], ["H", 0.5, 0.8333, 0.2598], ["H", 0.6667, 0.6667, 0.2598], ["H", 0.6667, 0.1667, 0.2598], ["H", 0.8333, 0.5, 0.2598], ["H", 0.0, 0.8333, 0.2598], ["H", 1.0, 0.3333, 0.2598], ["Hf", 0.1807, 0.515, 0.6693], ["O", 0.6503, 0.5916, 0.9088], ["Hf", 0.7084, 0.4511, 0.9313], ["O", 0.1604, 0.3305, 0.9607], ["Hf", 0.7028, 0.4701, 0.7269], ["O", 0.8846, 0.5144, 0.7417], ["O", 0.1775, 0.1605, 0.6792], ["Al", 0.3453, 0.8362, 0.6627], ["O", 0.4149, 0.7487, 0.8502], ["O", 0.4004, 0.3732, 0.747], ["O", 0.8317, 0.1493, 0.6452], ["O", 0.4892, 0.8184, 0.6831], ["Hf", 0.5088, 0.65, 0.9368], ["Hf", 0.4037, 0.0929, 0.9302], ["Hf", 0.7259, 0.7977, 0.76], ["Hf", 0.2193, 0.6452, 0.8194], ["Hf", 0.2013, 0.8629, 0.8812], ["O", 0.9099, 0.1568, 0.8437], ["Hf", 0.9186, 0.6304, 0.7758], ["O", 0.8818, 0.2418, 0.7468], ["O", 0.667, 0.6759, 0.6895], ["O", 0.9776, 0.7631, 0.8901], ["O", 0.3255, 0.1916, 0.9595], ["O", 0.6722, 0.836, 0.6473], ["O", 0.4757, 0.4887, 0.9645], ["O", 0.6553, 0.8359, 0.8012], ["O", 0.832, 0.6673, 0.6445], ["O", 0.1459, 0.8027, 0.9612], ["O", 0.6885, 0.6088, 0.8435], ["O", 0.3361, 0.1311, 0.6448], ["O", 0.4701, 0.0216, 0.9603], ["O", 0.8835, 0.8843, 0.7285], ["Hf", 0.322, 0.329, 0.7053], ["O", 0.1703, 0.6966, 0.858], ["Hf", 0.6025, 0.4173, 0.818], ["O", 0.1634, 0.4662, 0.8459], ["O", 0.2178, 0.2346, 0.8722], ["O", 0.366, 0.1685, 0.7122], ["Hf", 0.6622, 0.0046, 0.6705], ["O", 0.8439, 0.6505, 0.9553], ["Al", 0.5189, 0.6726, 0.6701], ["O", 0.6351, 0.3432, 0.6462], ["O", 0.4608, 0.2115, 0.7981], ["Hf", 0.2691, 0.6046, 0.8814], ["O", 0.3305, 0.6842, 0.6422], ["O", 0.0927, 0.8146, 0.7461], ["O", 0.1952, 0.9783, 0.9172], ["O", 0.2855, 0.9876, 0.8476], ["O", 0.1481, 0.3466, 0.6436], ["O", 0.3797, 0.6418, 0.7987], ["Hf", 0.5551, 0.915, 0.8799], ["Hf", 0.7775, 0.7284, 0.8794], ["O", 0.5117, 0.292, 0.9134], ["Hf", 0.7677, 0.0446, 0.8139], ["O", 0.9071, 0.8155, 0.7812], ["O", 0.5418, 0.3871, 0.6913], ["O", 0.501, 0.9983, 0.6442], ["Al", 0.3886, 0.5043, 0.7731], ["Hf", 0.9816, 0.3474, 0.9343], ["O", 0.6022, 0.0405, 0.8446], ["O", 0.0568, 0.5198, 0.9614], ["O", 0.4117, 0.9992, 0.7494], ["O", 0.649, 0.1002, 0.7899], ["Hf", 0.0125, 0.1973, 0.6745], ["Al", 0.0254, 0.9246, 0.7538], ["O", 0.6829, 0.8309, 0.862], ["O", 0.5138, 0.6683, 0.7552], ["O", 0.0372, 0.8524, 0.6864], ["Hf", 0.4889, 0.1794, 0.6766], ["O", 0.8122, 0.5387, 0.6886], ["Hf", 0.4156, 0.3614, 0.881], ["O", 0.4219, 0.527, 0.863], ["Hf", 0.256, 0.8464, 0.7241], ["Al", 0.1984, 0.6834, 0.9478], ["O", 0.2057, 0.7091, 0.9109], ["Hf", 0.052, 0.2309, 0.759], ["Hf", 0.3859, 0.1773, 0.756], ["O", 0.9986, 0.9868, 0.6463], ["O", 0.4135, 0.9731, 0.896], ["Hf", 0.6828, 0.1393, 0.746], ["O", 0.5324, 0.5434, 0.6446], ["O", 0.6055, 0.2789, 0.7455], ["O", 0.4951, 0.5015, 0.8026], ["O", 0.3479, 0.6718, 0.96], ["O", 0.0158, 0.3677, 0.6874], ["O", 0.114, 0.4331, 0.9008], ["O", 0.3052, 0.7219, 0.7426], ["Hf", 0.8262, 0.0137, 0.9345], ["O", 0.3554, 0.5186, 0.6869], ["O", 0.1726, 0.842, 0.6429], ["Hf", 0.0005, 0.8388, 0.9345], ["O", 0.6428, 0.935, 0.7461], ["O", 0.6486, 0.3392, 0.9645], ["O", 0.1827, 0.6934, 0.6876], ["O", 0.8362, 0.0222, 0.6907], ["O", 0.3618, 0.8655, 0.8029], ["O", 0.0769, 0.632, 0.7949], ["Hf", 0.9944, 0.6619, 0.6687], ["Hf", 0.0651, 0.2757, 0.8694], ["O", 0.1643, 0.0965, 0.7596], ["O", 0.5244, 0.31, 0.8535], ["O", 0.8548, 0.1784, 0.9614], ["O", 0.3323, 0.9626, 0.6858], ["O", 0.4568, 0.726, 0.9042], ["O", 0.2023, 0.3956, 0.7764], ["O", 0.8439, 0.3988, 0.9191], ["O", 0.9057, 0.0701, 0.7842], ["O", 0.7137, 0.6093, 0.754], ["O", 0.125, 0.2648, 0.7188], ["Al", 0.6634, 0.5134, 0.6639], ["O", 0.9627, 0.1789, 0.9095], ["Hf", 0.4483, 0.0491, 0.8225], ["Hf", 0.5352, 0.6696, 0.8319], ["Hf", 0.85, 0.8501, 0.6829], ["O", 0.8546, 0.8742, 0.9123], ["O", 0.3639, 0.4427, 0.9172], ["O", 0.6782, 0.0081, 0.9117], ["Hf", 0.4588, 0.8179, 0.7691], ["Al", 0.3177, 0.3435, 0.949], ["O", 0.661, 0.821, 0.9586], ["Al", 0.1675, 0.0011, 0.6629], ["O", 0.7841, 0.482, 0.8017], ["O", 0.0282, 0.5368, 0.6427], ["O", 0.6297, 0.1333, 0.6971], ["O", 0.9777, 0.974, 0.9602]]}, "structure_after_r2scan": {"lattice_angstrom": [[9.567, 5.524, 0.0], [-9.567, 5.524, 0.0], [0.0, 0.0, 46.381]], "sites_fractional": [["Ga", 0.0017, 0.5026, 0.6033], ["Ga", 0.1682, 0.8347, 0.6029], ["Ga", 0.9974, 0.998, 0.6062], ["Ga", 0.1666, 0.3344, 0.6043], ["Ga", 0.3341, 0.6702, 0.6026], ["Ga", 0.3358, 0.1662, 0.6056], ["Ga", 0.5021, 0.505, 0.6054], ["Ga", 0.6692, 0.8342, 0.606], ["Ga", 0.5013, 0.0025, 0.6037], ["Ga", 0.6643, 0.3355, 0.607], ["Ga", 0.8335, 0.6696, 0.604], ["Ga", 0.8349, 0.1682, 0.6055], ["N", 0.1676, 0.6688, 0.5893], ["N", 0.3355, 0.0014, 0.5901], ["N", 0.1669, 0.1658, 0.5924], ["N", 0.3342, 0.5015, 0.5913], ["N", 0.5042, 0.8365, 0.5909], ["N", 0.4983, 0.3356, 0.5917], ["N", 0.6683, 0.6699, 0.5906], ["N", 0.8342, 0.0008, 0.5914], ["N", 0.6685, 0.1712, 0.592], ["N", 0.8317, 0.5, 0.5916], ["N", 0.0006, 0.835, 0.5907], ["N", 0.9992, 0.3341, 0.5908], ["Ga", 0.1667, 0.667, 0.5481], ["Ga", 0.3339, 0.0005, 0.5485], ["Ga", 0.1667, 0.166, 0.5497], ["Ga", 0.3338, 0.4999, 0.549], ["Ga", 0.5014, 0.8342, 0.5489], ["Ga", 0.4998, 0.3337, 0.5496], ["Ga", 0.6668, 0.6675, 0.5489], ["Ga", 0.8334, 0.9998, 0.5494], ["Ga", 0.6674, 0.168, 0.5495], ["Ga", 0.8325, 0.4995, 0.5493], ["Ga", 0.9998, 0.8338, 0.5489], ["Ga", 0.9995, 0.3331, 0.5489], ["N", 0.0, 0.5, 0.5351], ["N", 0.1667, 0.8333, 0.5351], ["N", 0.0, 0.0, 0.5351], ["N", 0.1667, 0.3333, 0.5351], ["N", 0.3333, 0.6667, 0.5351], ["N", 0.3333, 0.1667, 0.5351], ["N", 0.5, 0.5, 0.5351], ["N", 0.6667, 0.8333, 0.5351], ["N", 0.5, 0.0, 0.5351], ["N", 0.6667, 0.3333, 0.5351], ["N", 0.8333, 0.6667, 0.5351], ["N", 0.8333, 0.1667, 0.5351], ["Ga", 0.0, 0.5, 0.4929], ["Ga", 0.1667, 0.8333, 0.4929], ["Ga", 0.0, 0.0, 0.4929], ["Ga", 0.1667, 0.3333, 0.4929], ["Ga", 0.3333, 0.6667, 0.4929], ["Ga", 0.3333, 0.1667, 0.4929], ["Ga", 0.5, 0.5, 0.4929], ["Ga", 0.6667, 0.8333, 0.4929], ["Ga", 0.5, 0.0, 0.4929], ["Ga", 0.6667, 0.3333, 0.4929], ["Ga", 0.8333, 0.6667, 0.4929], ["Ga", 0.8333, 0.1667, 0.4929], ["N", 0.1667, 0.6667, 0.4791], ["N", 0.3333, 1.0, 0.4791], ["N", 0.1667, 0.1667, 0.4791], ["N", 0.3333, 0.5, 0.4791], ["N", 0.5, 0.8333, 0.4791], ["N", 0.5, 0.3333, 0.4791], ["N", 0.6667, 0.6667, 0.4791], ["N", 0.8333, 1.0, 0.4791], ["N", 0.6667, 0.1667, 0.4791], ["N", 0.8333, 0.5, 0.4791], ["N", 0.0, 0.8333, 0.4791], ["N", 1.0, 0.3333, 0.4791], ["Ga", 0.1667, 0.6667, 0.4369], ["Ga", 0.3333, 1.0, 0.4369], ["Ga", 0.1667, 0.1667, 0.4369], ["Ga", 0.3333, 0.5, 0.4369], ["Ga", 0.5, 0.8333, 0.4369], ["Ga", 0.5, 0.3333, 0.4369], ["Ga", 0.6667, 0.6667, 0.4369], ["Ga", 0.8333, 1.0, 0.4369], ["Ga", 0.6667, 0.1667, 0.4369], ["Ga", 0.8333, 0.5, 0.4369], ["Ga", 0.0, 0.8333, 0.4369], ["Ga", 1.0, 0.3333, 0.4369], ["N", 0.0, 0.5, 0.4231], ["N", 0.1667, 0.8333, 0.4231], ["N", 0.0, 0.0, 0.4231], ["N", 0.1667, 0.3333, 0.4231], ["N", 0.3333, 0.6667, 0.4231], ["N", 0.3333, 0.1667, 0.4231], ["N", 0.5, 0.5, 0.4231], ["N", 0.6667, 0.8333, 0.4231], ["N", 0.5, 0.0, 0.4231], ["N", 0.6667, 0.3333, 0.4231], ["N", 0.8333, 0.6667, 0.4231], ["N", 0.8333, 0.1667, 0.4231], ["Ga", 0.0, 0.5, 0.381], ["Ga", 0.1667, 0.8333, 0.381], ["Ga", 0.0, 0.0, 0.381], ["Ga", 0.1667, 0.3333, 0.381], ["Ga", 0.3333, 0.6667, 0.381], ["Ga", 0.3333, 0.1667, 0.381], ["Ga", 0.5, 0.5, 0.381], ["Ga", 0.6667, 0.8333, 0.381], ["Ga", 0.5, 0.0, 0.381], ["Ga", 0.6667, 0.3333, 0.381], ["Ga", 0.8333, 0.6667, 0.381], ["Ga", 0.8333, 0.1667, 0.381], ["N", 0.1667, 0.6667, 0.3672], ["N", 0.3333, 1.0, 0.3672], ["N", 0.1667, 0.1667, 0.3672], ["N", 0.3333, 0.5, 0.3672], ["N", 0.5, 0.8333, 0.3672], ["N", 0.5, 0.3333, 0.3672], ["N", 0.6667, 0.6667, 0.3672], ["N", 0.8333, 1.0, 0.3672], ["N", 0.6667, 0.1667, 0.3672], ["N", 0.8333, 0.5, 0.3672], ["N", 0.0, 0.8333, 0.3672], ["N", 1.0, 0.3333, 0.3672], ["H", 0.3333, 1.0, 0.3452], ["H", 0.1667, 0.1667, 0.3452], ["H", 0.3333, 0.5, 0.3452], ["H", 0.5, 0.8333, 0.3452], ["H", 0.6667, 0.6667, 0.3452], ["H", 0.6667, 0.1667, 0.3452], ["H", 0.8333, 0.5, 0.3452], ["H", 0.0, 0.8333, 0.3452], ["H", 1.0, 0.3333, 0.3452], ["Ga", 0.006, 0.5024, 0.0006], ["Ga", 0.1651, 0.8314, 0.0009], ["Ga", 0.9987, 0.9974, 0.9997], ["Ga", 0.1614, 0.3314, 0.0005], ["Ga", 0.3383, 0.665, 0.0007], ["Ga", 0.3317, 0.1666, 0.9997], ["Ga", 0.4996, 0.4963, 0.0038], ["Ga", 0.6666, 0.8308, 0.9991], ["Ga", 0.4965, 0.001, 0.9984], ["Ga", 0.6652, 0.3309, 0.0025], ["Ga", 0.8342, 0.6612, 0.9966], ["Ga", 0.8327, 0.1668, 0.0009], ["N", 0.1721, 0.6681, 0.0144], ["N", 0.3298, 0.9999, 0.0137], ["N", 0.1636, 0.1644, 0.0137], ["N", 0.3307, 0.4973, 0.015], ["N", 0.5024, 0.8359, 0.013], ["N", 0.497, 0.329, 0.0156], ["N", 0.6706, 0.6656, 0.013], ["N", 0.8319, 0.9979, 0.0133], ["N", 0.6648, 0.1629, 0.0139], ["N", 0.8374, 0.5004, 0.0133], ["N", 0.9962, 0.8287, 0.0132], ["N", 0.9982, 0.3334, 0.0145], ["Ga", 0.1677, 0.667, 0.0562], ["Ga", 0.3331, 0.0003, 0.0557], ["Ga", 0.1664, 0.1663, 0.0557], ["Ga", 0.3322, 0.4997, 0.0566], ["Ga", 0.5006, 0.8343, 0.0554], ["Ga", 0.499, 0.332, 0.0569], ["Ga", 0.6687, 0.6675, 0.0556], ["Ga", 0.8332, 0.9996, 0.0556], ["Ga", 0.6661, 0.1655, 0.0559], ["Ga", 0.8345, 0.5013, 0.0556], ["Ga", 0.9989, 0.8323, 0.0554], ["Ga", 1.0, 0.3336, 0.0563], ["N", 0.0, 0.5, 0.0698], ["N", 0.1667, 0.8333, 0.0698], ["N", 0.0, 0.0, 0.0698], ["N", 0.1667, 0.3333, 0.0698], ["N", 0.3333, 0.6667, 0.0698], ["N", 0.3333, 0.1667, 0.0698], ["N", 0.5, 0.5, 0.0698], ["N", 0.6667, 0.8333, 0.0698], ["N", 0.5, 0.0, 0.0698], ["N", 0.6667, 0.3333, 0.0698], ["N", 0.8333, 0.6667, 0.0698], ["N", 0.8333, 0.1667, 0.0698], ["Ga", 0.0, 0.5, 0.112], ["Ga", 0.1667, 0.8333, 0.112], ["Ga", 0.0, 0.0, 0.112], ["Ga", 0.1667, 0.3333, 0.112], ["Ga", 0.3333, 0.6667, 0.112], ["Ga", 0.3333, 0.1667, 0.112], ["Ga", 0.5, 0.5, 0.112], ["Ga", 0.6667, 0.8333, 0.112], ["Ga", 0.5, 0.0, 0.112], ["Ga", 0.6667, 0.3333, 0.112], ["Ga", 0.8333, 0.6667, 0.112], ["Ga", 0.8333, 0.1667, 0.112], ["N", 0.1667, 0.6667, 0.1258], ["N", 0.3333, 1.0, 0.1258], ["N", 0.1667, 0.1667, 0.1258], ["N", 0.3333, 0.5, 0.1258], ["N", 0.5, 0.8333, 0.1258], ["N", 0.5, 0.3333, 0.1258], ["N", 0.6667, 0.6667, 0.1258], ["N", 0.8333, 1.0, 0.1258], ["N", 0.6667, 0.1667, 0.1258], ["N", 0.8333, 0.5, 0.1258], ["N", 0.0, 0.8333, 0.1258], ["N", 1.0, 0.3333, 0.1258], ["Ga", 0.1667, 0.6667, 0.168], ["Ga", 0.3333, 1.0, 0.168], ["Ga", 0.1667, 0.1667, 0.168], ["Ga", 0.3333, 0.5, 0.168], ["Ga", 0.5, 0.8333, 0.168], ["Ga", 0.5, 0.3333, 0.168], ["Ga", 0.6667, 0.6667, 0.168], ["Ga", 0.8333, 1.0, 0.168], ["Ga", 0.6667, 0.1667, 0.168], ["Ga", 0.8333, 0.5, 0.168], ["Ga", 0.0, 0.8333, 0.168], ["Ga", 1.0, 0.3333, 0.168], ["N", 0.0, 0.5, 0.1818], ["N", 0.1667, 0.8333, 0.1818], ["N", 0.0, 0.0, 0.1818], ["N", 0.1667, 0.3333, 0.1818], ["N", 0.3333, 0.6667, 0.1818], ["N", 0.3333, 0.1667, 0.1818], ["N", 0.5, 0.5, 0.1818], ["N", 0.6667, 0.8333, 0.1818], ["N", 0.5, 0.0, 0.1818], ["N", 0.6667, 0.3333, 0.1818], ["N", 0.8333, 0.6667, 0.1818], ["N", 0.8333, 0.1667, 0.1818], ["Ga", 0.0, 0.5, 0.224], ["Ga", 0.1667, 0.8333, 0.224], ["Ga", 0.0, 0.0, 0.224], ["Ga", 0.1667, 0.3333, 0.224], ["Ga", 0.3333, 0.6667, 0.224], ["Ga", 0.3333, 0.1667, 0.224], ["Ga", 0.5, 0.5, 0.224], ["Ga", 0.6667, 0.8333, 0.224], ["Ga", 0.5, 0.0, 0.224], ["Ga", 0.6667, 0.3333, 0.224], ["Ga", 0.8333, 0.6667, 0.224], ["Ga", 0.8333, 0.1667, 0.224], ["N", 0.1667, 0.6667, 0.2378], ["N", 0.3333, 1.0, 0.2378], ["N", 0.1667, 0.1667, 0.2378], ["N", 0.3333, 0.5, 0.2378], ["N", 0.5, 0.8333, 0.2378], ["N", 0.5, 0.3333, 0.2378], ["N", 0.6667, 0.6667, 0.2378], ["N", 0.8333, 1.0, 0.2378], ["N", 0.6667, 0.1667, 0.2378], ["N", 0.8333, 0.5, 0.2378], ["N", 0.0, 0.8333, 0.2378], ["N", 1.0, 0.3333, 0.2378], ["H", 0.3333, 1.0, 0.2598], ["H", 0.1667, 0.1667, 0.2598], ["H", 0.3333, 0.5, 0.2598], ["H", 0.5, 0.8333, 0.2598], ["H", 0.6667, 0.6667, 0.2598], ["H", 0.6667, 0.1667, 0.2598], ["H", 0.8333, 0.5, 0.2598], ["H", 0.0, 0.8333, 0.2598], ["H", 1.0, 0.3333, 0.2598], ["Hf", 0.1801, 0.5123, 0.6694], ["O", 0.6519, 0.5923, 0.9091], ["Hf", 0.7063, 0.4469, 0.9306], ["O", 0.1606, 0.3282, 0.9606], ["Hf", 0.7039, 0.4629, 0.7269], ["O", 0.8834, 0.5051, 0.7421], ["O", 0.1777, 0.1568, 0.6797], ["Al", 0.3456, 0.8348, 0.663], ["O", 0.4125, 0.7419, 0.85], ["O", 0.3967, 0.3671, 0.7474], ["O", 0.8312, 0.1468, 0.645], ["O", 0.4885, 0.8174, 0.6832], ["Hf", 0.5102, 0.6466, 0.9362], ["Hf", 0.403, 0.0877, 0.9298], ["Hf", 0.7222, 0.7902, 0.76], ["Hf", 0.2155, 0.6388, 0.8193], ["Hf", 0.2, 0.8578, 0.881], ["O", 0.9056, 0.1499, 0.8433], ["Hf", 0.914, 0.6223, 0.7758], ["O", 0.8766, 0.2307, 0.7463], ["O", 0.6658, 0.6761, 0.6888], ["O", 0.977, 0.7593, 0.8899], ["O", 0.3259, 0.1888, 0.9595], ["O", 0.6676, 0.834, 0.6465], ["O", 0.4749, 0.4865, 0.9645], ["O", 0.6517, 0.8266, 0.8012], ["O", 0.8324, 0.6656, 0.6443], ["O", 0.1443, 0.7987, 0.9613], ["O", 0.6843, 0.6011, 0.8436], ["O", 0.3364, 0.1305, 0.6448], ["O", 0.4684, 0.0177, 0.9603], ["O", 0.8827, 0.8794, 0.7288], ["Hf", 0.3222, 0.3269, 0.7056], ["O", 0.1693, 0.6919, 0.8579], ["Hf", 0.5981, 0.409, 0.8179], ["O", 0.1591, 0.4589, 0.8459], ["O", 0.2112, 0.227, 0.8719], ["O", 0.3684, 0.1682, 0.7122], ["Hf", 0.6627, 0.0018, 0.6702], ["O", 0.8431, 0.6474, 0.9553], ["Al", 0.5165, 0.6709, 0.6696], ["O", 0.6361, 0.3431, 0.6463], ["O", 0.4602, 0.205, 0.7979], ["Hf", 0.2659, 0.5982, 0.8812], ["O", 0.3326, 0.6829, 0.6423], ["O", 0.0876, 0.806, 0.7466], ["O", 0.1948, 0.9741, 0.9173], ["O", 0.2853, 0.9813, 0.8473], ["O", 0.1488, 0.3439, 0.6436], ["O", 0.3753, 0.6328, 0.7988], ["Hf", 0.5522, 0.9081, 0.8795], ["Hf", 0.7771, 0.7249, 0.8786], ["O", 0.5102, 0.2873, 0.9133], ["Hf", 0.7635, 0.0353, 0.8135], ["O", 0.9021, 0.8077, 0.7818], ["O", 0.5417, 0.3859, 0.6912], ["O", 0.5007, 0.9977, 0.6443], ["Al", 0.3835, 0.4958, 0.7735], ["Hf", 0.98, 0.3437, 0.9338], ["O", 0.5986, 0.0329, 0.8444], ["O", 0.055, 0.5159, 0.9612], ["O", 0.4053, 0.9931, 0.749], ["O", 0.6378, 0.0822, 0.7892], ["Hf", 0.0134, 0.1943, 0.6746], ["Al", 0.0219, 0.9171, 0.7547], ["O", 0.68, 0.8249, 0.8618], ["O", 0.51, 0.6597, 0.7555], ["O", 0.038, 0.8493, 0.6867], ["Hf", 0.4896, 0.1778, 0.6766], ["O", 0.8125, 0.54, 0.6887], ["Hf", 0.4086, 0.3526, 0.8806], ["O", 0.4169, 0.5191, 0.863], ["Hf", 0.2504, 0.8392, 0.7243], ["Al", 0.1969, 0.6797, 0.9476], ["O", 0.2032, 0.7038, 0.9108], ["Hf", 0.0493, 0.2227, 0.7587], ["Hf", 0.3848, 0.1719, 0.7559], ["O", 0.9998, 0.985, 0.6464], ["O", 0.4114, 0.9665, 0.8961], ["Hf", 0.6786, 0.1302, 0.7452], ["O", 0.5318, 0.5414, 0.6444], ["O", 0.6039, 0.2715, 0.7456], ["O", 0.4909, 0.4928, 0.8027], ["O", 0.3466, 0.669, 0.96], ["O", 0.0153, 0.3651, 0.6871], ["O", 0.1136, 0.4269, 0.9008], ["O", 0.3008, 0.7157, 0.7427], ["Hf", 0.8248, 0.0096, 0.934], ["O", 0.3548, 0.516, 0.6868], ["O", 0.1727, 0.8397, 0.6429], ["Hf", 0.9988, 0.835, 0.9339], ["O", 0.6384, 0.9252, 0.7454], ["O", 0.6516, 0.3391, 0.9643], ["O", 0.1819, 0.6905, 0.6875], ["O", 0.8359, 0.0187, 0.6904], ["O", 0.356, 0.8555, 0.8027], ["O", 0.0713, 0.6235, 0.7952], ["Hf", 0.9939, 0.6596, 0.6685], ["Hf", 0.0601, 0.2699, 0.8688], ["O", 0.1602, 0.0898, 0.7594], ["O", 0.5202, 0.3041, 0.8537], ["O", 0.8544, 0.1748, 0.9612], ["O", 0.3291, 0.9605, 0.6858], ["O", 0.4533, 0.7187, 0.9039], ["O", 0.1973, 0.3865, 0.7766], ["O", 0.8422, 0.3949, 0.9186], ["O", 0.9001, 0.0595, 0.7838], ["O", 0.7125, 0.6023, 0.7533], ["O", 0.1238, 0.2626, 0.7186], ["Al", 0.663, 0.5136, 0.6641], ["O", 0.9564, 0.1739, 0.9088], ["Hf", 0.4463, 0.0402, 0.8216], ["Hf", 0.531, 0.661, 0.8318], ["Hf", 0.8513, 0.8473, 0.6835], ["O", 0.8543, 0.8711, 0.9118], ["O", 0.3641, 0.4378, 0.9171], ["O", 0.6729, 0.9981, 0.9119], ["Hf", 0.4558, 0.8101, 0.769], ["Al", 0.3177, 0.3407, 0.9489], ["O", 0.6605, 0.817, 0.9586], ["Al", 0.1699, 0.9987, 0.6634], ["O", 0.7793, 0.4727, 0.8017], ["O", 0.0285, 0.535, 0.6425], ["O", 0.6283, 0.1286, 0.6972], ["O", 0.9766, 0.97, 0.9601]]}, "definitions": "The barrier for holes is the channel's valence edge less the insulator's, and that for electrons is the insulator's conduction edge less the channel's. By our own rule, the glass's valence edge passes over one filled level for every 20 anions, which in oxides usually puts it 0.2 to 0.7 eV under the highest, and with nitrogen can put it further. Its conduction edge passes over up to as many empty levels that are spread over fewer than ten atoms.", "run_times": ["r²SCAN and HSE06 on the channel's crystal (4 atoms): 11 s on 16 vCPUs (Intel Xeon).", "melt, quench and vibrations of the glass with PET-MAD, 6 runs (116 atoms): 1,861 to 2,797 s each on 4 vCPUs (AMD EPYC).", "r²SCAN relaxation of the glass in the DFT code, 6 runs (116 atoms): 190 to 754 s each on 16 vCPUs (AMD EPYC, Intel Xeon).", "levels of the glass in the DFT code, once with HSE06 and twice with dielectric-dependent PBE0, 6 runs (116 atoms): 586 to 992 s each on 16 vCPUs (AMD EPYC, Intel Xeon).", "melt and quench of the insulator on the channel with PET-MAD, 10 runs (293 atoms): 662 to 1,706 s each on 16 vCPUs (AMD EPYC, Intel Xeon).", "r²SCAN relaxation of the stack in the DFT code, 10 runs (383 atoms): 480 to 2,943 s each on 16 vCPUs (AMD EPYC, Intel Xeon)."]}